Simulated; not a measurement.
{"formula": "CdThF6", "space_group": "Fm-3m", "property": "band gap", "method": {"name": "HSE06, without phonons or spin–orbit coupling, but for the values that name the coupling", "program": "dft"}, "notes": ["HSE06's band edges were sought on its k-mesh, at points where the ground state's bands lie at or near their edges, and where its own levels pointed to a narrower gap. So a place that symmetry doesn't fix is usually taken from those bands, and is only rough.", "The change that spin–orbit coupling makes to the gap is from HSE06 made self-consistent with it.", "Coordinates of k are in the reciprocal axes of the conventional cell."], "structure": {"cell": {"a": 8.914}, "sites": [["Cd", "4a", 0, 0, 0], ["Th", "4b", 0.5, 0.5, 0.5], ["F", "24e", 0.2493, 0, 0]], "relaxed_in": "r²SCAN", "starting_structure": "a calculated one from the Alexandria database"}, "values": {"band_gap_eV": 7.48, "gap_type": "indirect", "valence_top_at": "L", "conduction_bottom_at": "Γ", "least_direct_gap_eV": 8.24, "least_direct_gap_at": "near k = (0.29, 0.29, 0)", "band_gap_with_spin_orbit_eV": 7.22, "least_direct_gap_with_spin_orbit_eV": 8.12}, "ground_state": {"method": "r²SCAN", "program": "dft", "energy_above_hull_meV_per_atom": 111, "band_gap_eV": 6.25, "band_gap_with_spin_orbit_eV": 6.02, "magnetic_order": "none"}, "notes_on_the_results": {"on_the_method": {"known_error": "In our tests on 19 halides to which it gave over 6 eV, HSE06 was 2 eV narrower than the measured gap on average."}}, "run_times": {"this_property": ["HSE06 single point with band energies, 2 runs (8 atoms, 3×3×3 k-mesh): 7 s (bands at 2 k-points) and 13 s (bands at 4 k-points) on 16 vCPUs.", "HSE06+SOC single point with band energies (8 atoms, 3×3×3 k-mesh, bands at 2 k-points): 89 s on 16 vCPUs (Intel Xeon).", "Together these used 29 vCPU-minutes."]}}